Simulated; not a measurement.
{"fragment": "SiH2Cl2", "formula": "SiH2Cl2", "covered_by": "N(CH3)2*, 5 in the cell, or 3.7 a nm²", "face": "Mo₃Si(110)", "about": "Part of a network of reactions for the thermal atomic layer deposition of Mo3Si on itself. The slab was cut from the crystal at rev-vdW-DF2's lattice (a = 4.891 Å), and is 6.7 Å thick, with its lowest 44% of atoms held and Si outermost. In rev-vdW-DF2 it had the lowest surface energy of 15 endings of 5 low-index faces that aren't polar, each in its smallest cell, at chemical potentials midway between those of the film's equilibria with its two neighbouring solids. In rev-vdW-DF2's tests of this slab with Cl, CO and an adatom, a finer k-mesh than the energies' moved an energy of adsorption by up to 0.008 eV (0.5%), a wider cell (where the site was the same) by 0.005 eV (0.3%), and more held layers by 0.05 eV (3.1%), where the percentages are of those energies' mean size.", "method": "Plane-wave PAW DFT in our DFT code. rev-vdW-DF2 made the structures and vibrations, from starts that learned potentials proposed, and r²SCAN+rVV10, optB88-vdW and RPBE are single points on those structures. optB88-vdW is close kin to rev-vdW-DF2, so their agreement shows little. RPBE has no dispersion, so it binds large fragments too weakly, to the slab and to each other. A star marks what is adsorbed. Energies are electronic, with no zero-point energy unless they say so. PET-MAD ran with D3 dispersion. The slab is Mo48Si24, with its lowest 32 atoms held, in a cell of 1.35 nm² by 25 Å, with a dipole correction. Its k-mesh is 2×2 shifted for structures and 3×3 shifted for energies, which are extrapolated from a Gaussian smearing of 0.2 eV. Each energy had a search for lower electronic states. rev-vdW-DF2's also tested for a magnet, and the other methods have spin only where it found one. In a bond or a structure the slab's atoms are marked (s) and the layer's (l), and z is from the slab's highest atom under the layer alone. Atoms count as bonded within 1.22 times the sum of their covalent radii plus 0.1 Å, and hollows of different stacking aren't told apart. Wavenumbers are with the slab held still, so by the reduced mass the stretch of a bond to one of its atoms is too low, by up to about half where that atom is much the lighter. The layer is held still too, so the stretch of a heavy atom's bond to one of its light atoms can be several times too low. The layer's copies are spectators, and whatever the equation names is added to them. Every structure has that same count, which stay whole on the slab but are arranged anew, and its energy is taken against the layer alone, as its own search arranged it, which needn't be the lowest way. What is added can squeeze the spectators into the rest of a small cell, which can cost more than on a wide face at this coverage. Only a metal atom that is added, bare or in a complex, may bond to spectators, and not if one of its ligands is their like. Any other bond to one counts as another species, and so as another step. Whether such a layer would form, or last at a process's temperature, isn't tested here.", "the_layer_alone_in_rev-vdW-DF2": {"copies_by_their_bonds": {"N to 1 Mo and 1 Si": 3, "N to 1 Si": 2}}, "known_errors": ["Against 9 binding energies of H, O and small molecules on Ru, Rh and Ir, derived from measurements, the mean absolute error was 0.33 eV (29% of the mean size) in rev-vdW-DF2, 0.49 (43%) in r²SCAN+rVV10, 0.33 (29%) in optB88-vdW and 0.29 (25%) in RPBE. In rev-vdW-DF2, all of them were too strong. RPBE's error is mostly that of NH₃ and two alkanes, which it binds too weakly or not at all. In rev-vdW-DF2, 7 differences between them of over 0.2 eV (0.61 on average) were 25% off, and 100% had the right sign. So rev-vdW-DF2 missed our pass mark (0.2 eV and 25%, with differences under 50% off and 85% right in sign). Trends between faces are barely tested. No measured case had a halogen, a precursor or a large ligand, or was on Mo or a compound.", "That check is of clean faces. Among spectators only two values were checked, water's binding among O on Ru and CO's barrier to burning among O on Rh (with 0.44 of a layer, against the measured 0.5), and the mean absolute error was 0.18 eV (20% of the mean size) in rev-vdW-DF2, 0.33 (37%) in r²SCAN+rVV10, 0.18 (21%) in optB88-vdW and 0.27 (30%) in RPBE. These are too few for a pass.", "A lower arrangement may exist. A fragment that is no step's reactant has seldom had such a start.", "Of 161 random states and tops on covered faces, a search twice as long from another seed found one lower by over 0.1 eV for 29 (18%), by 1.12 eV at most, and only a higher one for 25. It found one for 1 of the 2 that had none.", "In 14 random cases with no spin in the narrower cells, VASP's r²SCAN+rVV10 gave the saddles' heights over their two ends within 0.008 eV of this program's on average (1.0% of their mean size), and 0.04 eV at worst."], "search": "The learned potential PET-MAD relaxed 56 starts, and then 32 changes to the lowest. The starts brought the free molecule down onto the layer or into a hole in it, or took its poses from the clean face, so a lower form may lie behind a barrier. Some were set aside, as it broke up (4 starts). Another learned potential relaxed the lowest again. DFT relaxed 5 of the proposed structures.", "reaction": "SiH2Cl2(g) → SiH2Cl2*", "its_energy_eV": {"covered": {"rev-vdW-DF2": -1.21, "r²SCAN+rVV10": -1.44, "optB88-vdW": -1.26, "RPBE": -0.25, "range": "1.19 eV, 114% of their mean size (0.23 eV without RPBE)", "signs": "agree"}, "clean": {"rev-vdW-DF2": -1.57, "r²SCAN+rVV10": -1.67, "optB88-vdW": -1.44, "RPBE": -0.77}}, "rise_from_the_clean_face_eV": {"rev-vdW-DF2": 0.36, "r²SCAN+rVV10": 0.23, "optB88-vdW": 0.18, "RPBE": 0.52, "range": "0.34 eV, 105% of their mean size (0.18 eV without RPBE)", "signs": "agree"}, "entrance": "PET-MAD pressed the molecule through the layer onto the slab and lifted it off in several ways, and DFT relaxed only the highest point of the lowest one or two, with the height of its centre held and springs that keep its bonds from stretching far, which can raise it. A point whose layer then moved by over 0.8 Å is passed over, so the easiest way in may be lower. It lay 2.6 Å from the slab, and at -0.08 eV against the free molecule in rev-vdW-DF2. So no clear barrier over the gas was seen, but the potential may hide one further in. The layer moved by up to 0.8 Å in that relaxation, so a point further in may lie higher.", "in_rev-vdW-DF2": {"bonded": "Si to 2 Mo and 2 Si; H to 1 Mo (×2)", "bonded_on_the_clean_face": "Si to 2 Mo and 2 Si; H to 1 Mo (×2)", "bonds_to_the_slab_Å": {"Si2–Mo(s)": [2.56, 2.61], "Si2–Si(s)": [2.72, 2.74], "H3–Mo(s)": [1.84], "H4–Mo(s)": [1.82]}, "own_bonds_Å": {"Cl1–Si2": 2.13, "Si2–H3": 1.69, "Si2–H4": 1.71, "Si2–Cl5": 2.13}, "bader_charge_e": -0.61, "bader_charges_e": {"Cl1": -0.73, "Si2": 1.87, "H3": -0.52, "H4": -0.49, "Cl5": -0.73}, "work_function_eV": {"the_layer_alone": 3.42, "with_it": 4.15}, "wavenumbers_cm-1": "74 101 115 131 148 244 251 423 459 583 627 1076 1176 1479 1547", "to_the_nearest_spectators_Å": ["Cl1–H(l) 2.51", "Cl5–H(l) 2.69", "Cl1–H(l) 2.93"], "structure_Å": "Cl1 0.00 0.00 2.90; Si2 1.53 0.31 1.45; H3 1.08 1.92 1.22; H4 1.99 -1.32 1.19; Cl5 3.07 0.52 2.91; Mo(s) 1.92 -1.15 -0.61; Mo(s) 1.13 1.85 -0.62; Si(s) -0.50 -0.28 -0.26; Si(s) 3.56 1.00 -0.27; H(l) -0.74 -2.33 2.33; H(l) 5.20 2.00 2.15; H(l) -2.60 -0.43 1.62"}, "doubts": ["Some of these results are doubtful; see the notes after them."], "notes_on_the_results": {"doubts": ["In rev-vdW-DF2 2 of 3 starts of SiH2Cl2* on the clean face didn't stay as they were. The lowest of those became SiHCl2* + H*, 0.31 eV above the given state, which may be short-lived."]}, "run_times": ["a search for a fragment's layers with the learned potential PET-MAD (162 atoms): 3,865 s on 16 vCPUs (AMD EPYC).", "anneals by molecular dynamics, and relaxations with a learned potential, and not DFT (117 atoms): 123 s on one shared H100.", "relaxations with a learned potential, and not DFT, 2 runs (117 to 122 atoms): 2 s each on one shared H100.", "rev-vdW-DF2 relaxation of a slab in our DFT code, 10 runs (117 to 122 atoms): 96 to 322 s each on 16 vCPUs (AMD EPYC, Intel Xeon).", "rev-vdW-DF2 single point on a slab in our DFT code, with a search for lower electronic states, 6 runs (117 to 122 atoms): 30 to 382 s each on 16 vCPUs (AMD EPYC).", "a search for a fragment's poses with the learned potential PET-MAD (77 atoms): 263 s on 16 vCPUs (AMD EPYC).", "a search for a fragment's poses among spectators with the learned potential PET-MAD (122 atoms): 1,076 s on 16 vCPUs (Intel Xeon).", "r²SCAN+rVV10 single point on a slab in our DFT code, with a search for lower electronic states, 4 runs (117 to 122 atoms): 160 to 283 s each on 16 vCPUs (AMD EPYC, Intel Xeon).", "optB88-vdW single point on a slab in our DFT code, with a search for lower electronic states, 4 runs (117 to 122 atoms): 68 to 104 s each on 16 vCPUs (AMD EPYC, Intel Xeon).", "RPBE single point on a slab in our DFT code, with a search for lower electronic states, 4 runs (117 to 122 atoms): 47 to 100 s each on 16 vCPUs (AMD EPYC, Intel Xeon).", "rev-vdW-DF2 force constants of an adsorbate by finite differences in our DFT code (122 atoms): 777 s on 16 vCPUs (Intel Xeon).", "rev-vdW-DF2 relaxation with a molecule's height held in our DFT code, with the learned potential PET-MAD choosing the steps, 2 runs (122 atoms): 159 to 418 s each on 16 vCPUs (AMD EPYC, Intel Xeon)."]}